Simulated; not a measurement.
{"material": "amorphous Ge₁₈Ga₅Te₇₇", "nominal_atomic_percent": {"Ga": 5.0, "Ge": 18.0, "Te": 77.0}, "how_its_cells_were_made": "A learned potential (a NEP) cooled 6 melts of about 100 atoms (starting temperature 1200 K) at 0.7 K/ps, under 0.3 GPa, and another, PET-MAD, annealed them. VASP, in r²SCAN+rVV10 without spin, then relaxed each glass's atoms and volume at 0 K. The melts were cooled under a load, which was chosen to bring six trial glasses near their measured densities. So fast a quench leaves more disorder than a real glass has, and the composition may really crystallise or unmix.", "cells": 6, "density": {"method": "The volume that VASP's r²SCAN+rVV10 gave after the learned potential's quench.", "known_error": "It was about 4% under the measured density in 32 chalcogenide glasses and films.", "g_per_cm3": 5.5}, "thermal_conductivity": {"method": "Calculated by the harmonic theory of Allen and Feldman, in r²SCAN+rVV10 without spin, by our plane-wave PAW DFT code. That relaxed each cell's atoms again at its volume, to 0.003 eV/Å, and found its force constants by perturbation theory, at 420 eV and Γ. They were interpolated to 4×4×4 wavevectors, with the long-ranged forces of the Born charges. Those forces are left out in cells 1, 3, 4, 5 and 6, where the filled and empty levels at that k-point, which may be a defect's, lie within 0.5 eV, and the levels there are smeared by 0.05 eV. A mode's diffusivity sums its couplings to the others by the heat flux, and we gave that sum's delta function a Gaussian's standard deviation of 0.27 to 0.28 meV, which is four spacings of the lower half of the modes. The modes have Bose–Einstein statistics, and the structure is frozen at every temperature. Anharmonicity, the long free paths of sound waves, any electrons' heat and a film's interfaces are left out.", "known_error": "It usually reads low, and it failed its check on changes. For about 35 chalcogenide glasses and films at room temperature, it gave a median of about 0.75 of the measured value, and 0.6 to 1.15 for eight in ten. Most bulk selenides read about 0.7, as did Ge₂Sb₂Te₅, the best-measured film, while one laboratory's films and two Te-rich glasses mostly read high. It followed the changes among bulk Ge–Ga–Se glasses, but among like tellurides it did worse than assuming none. Other temperatures are unchecked, and many such glasses soften or crystallise below 600 K.", "numerical_tests": "In tests on about ten chalcogenide cells, another k-point moved the value at 300 K by up to 4%, and the recommended 500 eV by about 1% at most. Leaving out the Born charges' forces lowered it by 2 to 6%. VASP's force constants, with our own sum, gave 7% more in one cell. Twice the atoms moved GeSe₂'s by −1 ± 3%.", "cautions": ["Some of these results are doubtful; see the notes after them."], "at_300_k_w_per_m_k": 0.129, "its_standard_error_over_the_cells": 0.003, "by_cell_at_300_k_w_per_m_k": {"1": 0.145, "2": 0.129, "3": 0.124, "4": 0.125, "5": 0.127, "6": 0.121}, "thermal_diffusivity_at_300_k_mm2_per_s": 0.111, "by_temperature_w_per_m_k": {"100 K": 0.122, "150 K": 0.126, "200 K": 0.127, "250 K": 0.128, "300 K": 0.129, "400 K": 0.129, "500 K": 0.129, "600 K": 0.129}, "notes_on_the_results": {"cautions": ["In cell 3, some interpolated modes away from Γ are imaginary, and are left out."]}}, "minimum_thermal_conductivity": {"method": "Cahill and Pohl's formula, for comparison, with the speeds of sound from Voigt's averages of VASP's r²SCAN+rVV10 elastic constants. For those a learned potential proposed how the ions follow a strain.", "known_error": "It reads high. For about 35 chalcogenides, the value at 300 K was a median 1.3 times the measured one, and 1.1 to 2.1 for eight in ten. Such cells' Young's moduli average about 14% under the measured ones, so the speeds are probably a little low.", "longitudinal_and_transverse_speeds_km_per_s": [2.23, 1.21], "at_300_k_w_per_m_k": 0.24, "at_high_temperature_w_per_m_k": 0.24}, "thermodynamics": {"method": "Our harmonic sums over the same r²SCAN+rVV10 modes of our DFT code, at constant volume.", "known_error": "They weren't checked against measurements. They leave out anharmonicity, expansion, the glass transition and the configurational entropy.", "heat_capacity_j_per_g_k": {"100 K": 0.175, "150 K": 0.195, "200 K": 0.204, "250 K": 0.209, "300 K": 0.211, "400 K": 0.214, "500 K": 0.215, "600 K": 0.216}, "vibrational_entropy_at_300_k_j_per_k_and_mole_of_atoms": 48.2, "zero_point_energy_mev_per_atom": 19.4}, "vibrations": {"method": "Our sums over the same harmonic r²SCAN+rVV10 modes and Allen–Feldman diffusivities of our DFT code, with the cells pooled. A participation ratio is 1 where all atoms share a mode's energy equally.", "known_error": "They weren't checked against measurements. In four cells of various glasses, VASP's wavenumbers agreed within about 5 cm⁻¹ (root mean square). So small a cell describes the lowest band poorly, and overstates a localised mode's participation ratio.", "columns": ["per cent of the modes", "their mean diffusivity in mm²/s", "per cent of the conductivity at 300 K", "their mean participation ratio at Γ", "per cent of the infrared intensity at Γ, by the Born charges of cell 2"], "by_wavenumber_per_cm": {"0 to 20": [3.5, 0.446, 14.6, 0.38, 1.0], "20 to 40": [12.1, 0.256, 28.7, 0.46, 6.3], "40 to 60": [16.0, 0.172, 25.4, 0.45, 7.9], "60 to 80": [16.2, 0.122, 18.2, 0.44, 11.1], "80 to 100": [10.0, 0.074, 6.8, 0.31, 12.4], "100 to 120": [5.2, 0.027, 1.3, 0.14, 6.4], "120 to 140": [7.7, 0.031, 2.2, 0.18, 9.1], "140 to 160": [5.4, 0.018, 0.9, 0.1, 5.5], "160 to 180": [6.0, 0.013, 0.7, 0.08, 8.9], "180 to 200": [4.6, 0.007, 0.3, 0.06, 8.2], "200 to 220": [6.4, 0.01, 0.5, 0.07, 10.8], "220 to 240": [5.7, 0.008, 0.4, 0.06, 11.7], "240 to 260": [0.9, 0.002, 0.0, 0.03, 0.6], "260 to 280": [0.1, 0.0, 0.0, 0.02, 0.0]}}, "run_times": ["r²SCAN+rVV10 relaxation, perturbation theory and Allen–Feldman sums in our DFT code, 5 runs (98 to 102 atoms): 4,293 to 5,114 s each on 16 vCPUs (AMD EPYC).", "r²SCAN+rVV10 relaxation, perturbation theory with a field and Allen–Feldman sums in our DFT code (102 atoms): 4,808 s on 16 vCPUs (AMD EPYC)."]}